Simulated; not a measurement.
{"formula": "NaUF5·H2O", "space_group": "P2_1/c", "property": "Bader charges", "method": {"name": "r²SCAN+U (U = 1 eV on uranium), with Bader's analysis of the density", "program": "our DFT code", "known_error": "In our tests on over 100 crystals, our DFT code's and VASP's mean charges of an element differed by 0.01 e in the median, and by about 0.3 e at most, in perchlorates, where our DFT code's match a calculation with all the electrons."}, "notes": ["A Bader charge is not an oxidation state: in a salt it's usually smaller, and in an alloy it also counts how the atoms share the space.", "Our own script averages the atoms' charges, and gives any maximum of the density on a bond between two like atoms of a non-metal or metalloid to those atoms.", "The values leave out spin–orbit coupling.", "The remaining notes are on the crystal's structure and ground state.", "The ground state's moments on uranium are the spins alone, without the orbital moments that spin–orbit coupling brings. The real moments on uranium, and their order, may be quite different, or they may vanish.", "In our tests on UO₂, CeO₂ and CeF₃, the gap in r²SCAN+U was about 1 to 3 eV too narrow (against the measured gaps in Chen and Kaltsoyannis, J. Phys. Chem. C 126, 11426, 2022; Lukens et al., Chemical Science, 2023; and Itoh et al., Journal of Luminescence, 2009).", "With spin–orbit coupling a gap in r²SCAN+U is usually too narrow, so it needn't be nearer the real one than the gap without.", "r²SCAN+U can choose the wrong magnetic order, or give one to a crystal that really has none."], "caution": "The crystal's structure or ground state is in some doubt; see the notes after the results.", "structure": {"cell": {"a": 7.88, "b": 7.045, "c": 8.775, "beta": 108.17}, "sites": [["Na", "4e", 0.1357, 0.2009, 0.0178], ["U", "4e", 0.4235, 0.6605, 0.1498], ["O", "4e", 0.0056, 0.0167, 0.1874], ["H", "4e", 0.0637, 0.5618, 0.2459], ["H", "4e", 0.1202, 0.5173, 0.7624], ["F", "4e", 0.1336, 0.6537, 0.0781], ["F", "4e", 0.3365, 0.1416, 0.7395], ["F", "4e", 0.339, 0.0766, 0.4496], ["F", "4e", 0.3504, 0.5142, 0.6592], ["F", "4e", 0.3796, 0.7105, 0.3949]], "relaxed_in": "r²SCAN+U (U = 1 eV on uranium)", "starting_structure": "a calculated one from the Open Quantum Materials Database"}, "values": {"mean_charges_e": {"Na": 0.91, "U": 2.93, "O": -1.24, "H": 0.62, "F": -0.77}, "mean_basin_volumes_Å3": {"Na": 8.7, "U": 15.1, "O": 19.0, "H": 2.0, "F": 13.8}}, "ground_state": {"method": "r²SCAN+U", "program": "our DFT code", "energy_above_hull_meV_per_atom": 2, "magnetic_order": "antiferromagnetic", "kind_of_order_is_decided_in_this_method": false}, "notes_on_the_results": {"notes": ["The remaining notes are on the crystal's structure and ground state.", "The magnetic order is undecided, since the lowest states are too close to rank with confidence.", "The gap depends on the order: in r²SCAN+U and on the same k-points, another state, with a net moment of 2.0 μB per formula unit, has a gap that is 0.13 eV narrower.", "The ground state's band edges weren't searched for again with spin–orbit coupling, so its gap with that may be too wide."]}, "run_times": {"this_property": ["Our DFT code, r²SCAN+U single point with Bader charges (40 atoms, 90 k-points, spin-polarised): 3.0 min on 16 vCPUs (Intel Xeon)."]}}